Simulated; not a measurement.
{"formula": "FeCoRh6", "space_group": "P4/mmm", "property": "relaxed structure and formation energy", "method": {"name": "r²SCAN", "program": "dft", "known_error": "On magnetic metals in our tests, it missed measured formation enthalpies by 0.08 eV per atom and volumes by 2% on average. Its competing phases and elements may have used any of our builds. Put on one zero, their energies agreed within 0.13 meV per atom in nine of ten, but about one magnetic run in fifty ended in another state."}, "notes": ["A learned potential took the relaxation's first steps, and DFT finished it. No distortion of lower symmetry was looked for, except any that an order of spins or orbitals brings, so the crystal may be unstable against one.", "The hull is built from a list of measured and predicted phases of these elements, in the same method. Most of those were relaxed by a learned potential and then loosely by DFT, which in a few left the potential's cell as it was.", "In our tests the cohesive energies of 22 transition metals missed by 0.4 eV per atom on average, and a compound carries its elements' errors in proportion.", "The states at the Fermi level are averaged over about 0.1 eV.", "A label such as Rh1 counts that element's sites, in the structure's order.", "The formation energy is relative to ferromagnetic bcc Fe, ferromagnetic fcc Co (lower in r²SCAN than its usual form) and fcc Rh.", "Our list of phases has no other structure of this formula, so none was compared.", "r²SCAN puts the magnetic metals Cr, Fe and Co too low in energy beside many of their compounds, so one that has been made can seem unstable, most of all where that element is among its competing phases. In our tests, the formation energies of CoSb, Co₂P, Zr₂Co, HfCo₂, FeGe, FeSi and Cr₃Si lay about 0.1 to 0.2 eV per atom above measured ones, but those of Pt's alloys with Cr or Fe (CrPt₃, FePt, FePt₃ and Fe₃Pt) lay about as far below.", "r²SCAN can give a metal moments that are too large, or that the real one lacks, and can choose the wrong order."], "structure": {"cell": {"a": 3.768, "c": 7.544}, "sites": [["Fe", "1a", 0, 0, 0], ["Co", "1b", 0, 0, 0.5], ["Rh", "1c", 0.5, 0.5, 0], ["Rh", "1d", 0.5, 0.5, 0.5], ["Rh", "4i", 0, 0.5, 0.2527]], "relaxed_in": "r²SCAN", "before_relaxation": {"source": "a calculated one from the Alexandria database", "space_group": "P4/mmm", "cell": {"a": 3.799, "c": 7.607}, "sites": [["Fe", "1a", 0, 0, 0], ["Co", "1b", 0, 0, 0.5], ["Rh", "1c", 0.5, 0.5, 0], ["Rh", "1d", 0.5, 0.5, 0.5], ["Rh", "4i", 0, 0.5, 0.2523]]}}, "values": {"formation_energy_eV_per_atom": -0.041, "energy_above_hull_meV_per_atom": 29, "cohesive_energy_eV_per_atom": 5.3, "band_gap_eV": 0.0, "states_at_fermi_level_per_eV_per_atom": 0.82, "unenhanced_sommerfeld_coefficient_mJ_per_K2_per_mol_of_atoms": 1.93, "density_g_per_cm3": 11.35, "volume_Å3_per_atom": 13.39, "magnetic_order": "ferromagnetic", "kind_of_order_is_decided_in_this_method": true, "net_moment_μB_per_formula_unit": 8.1, "dimensions_of_bonding": 3, "is_polar": false, "nearest_neighbours_Å": {"Co–Rh": 2.65, "Rh–Rh": 2.65, "Fe–Rh": 2.66}, "neighbours": {"Fe": "12 Rh (4 at 2.66 and 8 at 2.68 Å) [cuboctahedron]", "Co": "12 Rh (8 at 2.65 and 4 at 2.66 Å) [cuboctahedron]", "Rh1": "4 Fe at 2.66 Å and 8 Rh at 2.68 Å [cuboctahedron]", "Rh2": "8 Rh at 2.65 Å and 4 Co at 2.66 Å [cuboctahedron]", "Rh3": "2 Co at 2.65 Å, 8 Rh (2 at 2.65, 4 at 2.66 and 2 at 2.68 Å) and 2 Fe at 2.68 Å [cuboctahedron]"}, "shortest_distances_of_other_pairs_Å": {"Fe–Fe": 3.77, "Co–Co": 3.77, "Fe–Co": 3.77}, "lowest_mixture_of_other_formulas": [{"formula": "FeRh7", "space_group": "Fm-3m", "share_of_atoms": 0.691, "formation_energy_eV_per_atom": -0.065, "structure_is_from": "Alexandria"}, {"formula": "Co7Rh6", "space_group": "R-3m", "share_of_atoms": 0.232, "formation_energy_eV_per_atom": -0.029, "structure_is_from": "our own calculations"}, {"formula": "FeRh", "space_group": "Pm-3m", "share_of_atoms": 0.077, "formation_energy_eV_per_atom": -0.235, "structure_is_from": "the Materials Project"}], "energy_above_that_mixture_meV_per_atom": 29}, "run_times": {"relaxation_and_ground_state": ["The learned potential PET-OMat, first guess at the structure, which DFT may not use (8 atoms): 8 s on 4 vCPUs (Intel Xeon).", "r²SCAN single point, 10 runs: from 13 s (8 atoms, 432 k-points, light settings) to 46 s (8 atoms, 800 k-points, spin-polarised) on 4 vCPUs, summing to 4.0 min.", "r²SCAN single point, 8 runs (spin-polarised): from 14 s (16 atoms, 243 k-points, light settings) to 40 s (32 atoms, 128 k-points, light settings) on 16 vCPUs (AMD EPYC), summing to 3.4 min.", "r²SCAN relaxation, 3 runs (spin-polarised): from 13 s (8 atoms, 384 k-points, 5 steps) to 32 s (16 atoms, 196 k-points, 5 steps) on 16 vCPUs (AMD EPYC), summing to 59 s.", "r²SCAN single point with band energies (8 atoms, 800 k-points, bands at 205 k-points, spin-polarised): 16 s on 16 vCPUs (AMD EPYC).", "Together these used 90 vCPU-minutes."]}}